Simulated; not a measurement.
{"formula": "Na2Cd2O3", "space_group": "P2_1/c", "property": "band gap", "method": {"name": "HSE06, without phonons or spin–orbit coupling, but for the values that name the coupling", "program": "dft", "known_error": "In our tests on 31 oxides and halides of Zn, Cd, Ga, In, Ge, Sn or Sb, HSE06's gap was nearly always narrower than the measured one, by 0.55 eV on average."}, "caution": "The crystal's structure or ground state is in some doubt; see the notes after the results.", "values": {"band_gap_eV": 1.51, "gap_type": "direct", "valence_top_at": "Γ", "conduction_bottom_at": "Γ", "least_direct_gap_eV": 1.51, "band_gap_with_spin_orbit_eV": 1.51}, "structure": {"cell": {"a": 6.5, "b": 5.999, "c": 6.225, "beta": 118.41}, "sites": [["Na", "4e", 0.0907, 0.1625, 0.3782], ["Cd", "4e", 0.3499, 0.6239, 0.6001], ["O", "2a", 0, 0, 0], ["O", "4e", 0.3132, 0.5444, 0.2224]], "relaxed_in": "r²SCAN", "starting_structure": "a calculated one from the Materials Project"}, "ground_state": {"method": "r²SCAN", "program": "dft", "energy_above_hull_meV_per_atom": 26, "band_gap_eV": 0.65, "magnetic_order": "none"}, "notes_on_the_results": {"notes": ["Spin–orbit coupling doesn't change the gap in r²SCAN on this structure, and so is taken not to change HSE06's.", "The remaining notes are on the crystal's structure and ground state.", "The crystal lies 26 meV per atom above another structure of this formula, one from our own calculations in space group I4_1md."]}, "run_times": {"this_property": ["HSE06 single point with band energies (14 atoms, 80 k-points, bands at 3 k-points): 22 s on 16 vCPUs (AMD EPYC).", "r²SCAN+SOC single point with band energies (14 atoms, 72 k-points, with a search for the band edges over many further k-points): 18 s on 16 vCPUs (AMD EPYC).", "Together these used 11 vCPU-minutes.", "Of these, the runs added for a study of the band edges with spin–orbit coupling (methods run: r²SCAN+SOC) used 4.8 vCPU-minutes.", "A calculation may also rest on runs that weren't added for it."]}}